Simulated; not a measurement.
{"formula": "ThSiTe", "space_group": "I4/mmm", "property": "optical response and colour of a metal", "method": {"name": "r²SCAN+rVV10", "program": "dft", "known_error": "In our tests on 21 metals, its reflectance near 633 nm missed the measured one by 4 percentage points in the median, but by 19 to 28 in copper, TiN and AuAl₂, and in an earlier test by 38 in VN."}, "notes": ["The spectrum is that of independent particles, without local fields or spin–orbit coupling. The free electrons' damping isn't calculated, but taken as 0.1 eV. The transitions between bands are smeared by 0.1 eV, and their lifetimes, which would smooth peaks and dips, are left out.", "A reflectance is a flat surface's at normal incidence, and the colour is that of its mirror reflection in daylight. They and ε are means over polarisations. The film is free-standing and has that mean ε, and the sunlight is AM1.5G. The sphere is far smaller than the wavelength, and a value for a range is a mean over photon energy.", "The lowest plasmon is taken as the first energy at which ε₁ rises through zero with an ε₂ under 2, or under 5 if that zero is sharp. The strongest peak of energy loss can lie far higher.", "The remaining notes are on the crystal's structure and ground state.", "A real form can lie above another if it is made at high pressure or temperature. DFT can also misrank two forms, as r²SCAN puts rutile above anatase, and hcp Co above bcc."], "caution": "The crystal's structure or ground state is in some doubt; see the notes after the results.", "values": {"unscreened_plasma_energy_of_free_electrons_eV": 3.18, "least_unscreened_plasma_energy_over_polarisations_eV": 1.66, "polarisation_of_plasmon_and_onset": "across c", "lowest_plasmon_eV": 1.18, "interband_onset_eV": null, "width_of_clear_window_above_plasmon_eV": 0.0, "reflectance_percent": {"450 nm": 48, "550 nm": 40, "633 nm": 36, "650 nm": 36}, "permittivity_at_633_nm": {"ε1": 11, "ε2": 8.7}, "interband_ε2": {"0.5 eV": 14, "0.75 eV": 3.6, "1 eV": 3.2, "1.25 eV": 5.3, "1.5 eV": 8.0, "2 eV": 8.7, "3 eV": 18, "5 eV": 8.7}, "colour_CIELAB": {"L*": 69, "a*": -1, "b*": -8, "C*": 8}, "sunlight_absorbed_by_an_opaque_piece_percent": 55, "daylight_through_a_10_nm_film_percent": 34, "width_of_hyperbolic_range_eV": 0.58, "absorption_of_a_small_sphere_in_water_um2_per_um3": {"400 to 700 nm": 8.4, "700 to 1350 nm": 8.1}, "mean_interband_ε2_from_800_to_2500_nm": 5.5}, "structure": {"cell": {"a": 4.155, "c": 18.462}, "sites": [["Th", "4e", 0, 0, 0.1206], ["Si", "4c", 0, 0.5, 0], ["Te", "4e", 0, 0, 0.3109]], "relaxed_in": "r²SCAN+rVV10", "starting_structure": "a calculated one from the Materials Project"}, "ground_state": {"method": "r²SCAN+rVV10", "program": "dft", "energy_above_hull_meV_per_atom": 30, "magnetic_order": "none"}, "notes_on_the_results": {"notes": ["The free electrons' plasma energy is 3.18 eV (3.7 across c and 1.7 along c). The plasmon is given for light polarised across c, where the crystal conducts best. With the transitions between bands, the lowest plasmon lies at 1.18 eV, where that polarisation's ε₁ rises through zero and ε₂, with the free electrons' part, is 4.7. With such a loss a zero counts only if its width is under a fifth of its energy, and this one's width is 0.22 eV, which depends on the assumed damping. By axis, the lowest plasmons are: 1.18 eV across c and none under 8 eV (a zero at 0.41 eV is too damped) along c.", "Up to 8 eV, the mean ε₂ of the transitions between bands has a local peak of 19 at 2.9 eV. For light polarised across c, the ε₂ of the transitions between bands is already over 1 at 0.3 eV, the lowest energy that is looked at, so no onset is given. It is over 1 at the plasmon, so no clear window, in which it would stay under 1, opens there.", "At 633 nm, depending on the polarisation, it reflects 34% across c and 41% along c, a contrast of 7 points.", "Between 0.5 and 5 eV, a small sphere of it in water absorbs with its most prominent peak at 1.10 eV, where its cross-section for each volume is 18 μm² per μm³ and ε is −3.4 + 4.5i for the polarisation that absorbs most. By 5 eV that cross-section has risen further, to 56. The sphere's plasmon needs ε₁ near −3.5 and a small ε₂.", "From 0.49 eV to 1.07 eV the crystal is hyperbolic: ε₁ is negative for one polarisation and positive for another, and in both larger in size than ε₂. The loss matters least at 0.68 eV, where ε is −42 + 9.9i across c and 12 + 2.5i along c. Its lower end is set by the positive ε₁, and just beyond it ε is 4.5 + 4.8i along c. Its upper end is set by the negative ε₁, and just beyond it ε is −4.3 + 4.5i across c.", "The remaining notes are on the crystal's structure and ground state.", "The crystal lies 30 meV per atom above another structure of this formula, one from our own calculations in space group Imm2."]}, "run_times": {"this_property": ["r²SCAN+rVV10 single point with independent-particle optics (6 atoms, 512 k-points, 69 empty bands): 35 min on 4 vCPUs (AMD EPYC)."]}}